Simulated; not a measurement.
{"formula": "CaBiO3", "space_group": "R3", "property": "electronic permittivity and Born charges", "method": {"name": "HSE06 perturbation theory, with the ions held, on the structure from r²SCAN", "program": "dft", "known_error": "In our tests of HSE06 on 19 crystals without moments, the electronic permittivity was typically 2% from the measured one, and at worst 35% too low."}, "notes": ["The indices and the reflectance, at normal incidence, hold well below the gap and above the vibrations, and the polarisability is by Clausius and Mossotti's relation. A single permittivity is a mean over directions, and the single index and the reflectance follow from the mean electronic permittivity. The principal indices are listed lowest first, and the birefringence is their spread.", "Tensors have x along a and y in the plane of a and b, and a Born tensor is that of the atom at its site's listed position, with a row for each direction of the field. An element's sites are numbered in the structure's order.", "The structure's stability wasn't tested in HSE06.", "The values leave out spin–orbit coupling.", "The remaining notes are on the crystal's structure and ground state.", "The gap in r²SCAN is typically 20 to 30% too narrow, by our tests."], "caution": "Some of these results are doubtful; see the notes after them.", "values": {"electronic_permittivity": 5.36, "refractive_index": 2.32, "principal_refractive_indices": [2.314, 2.314, 2.321], "birefringence": 0.007, "reflectance_below_the_gap": 0.158, "electronic_polarisability_Å3_per_formula_unit": 10.6, "electronic_permittivity_tensor": [[5.35, 0, 0], [0, 5.35, 0], [0, 0, 5.39]], "born_charges_e": [{"site": "Ca1", "mean": 2.37, "tensor": [[2.49, 0.18, 0], [-0.18, 2.49, 0], [0, 0, 2.14]]}, {"site": "Ca2", "mean": 2.41, "tensor": [[2.46, -0.24, 0], [0.24, 2.46, 0], [0, 0, 2.32]]}, {"site": "Bi1", "mean": 4.75, "tensor": [[4.82, 0.73, 0], [-0.73, 4.82, 0], [0, 0, 4.61]]}, {"site": "Bi2", "mean": 5.45, "tensor": [[5.34, -1.22, 0], [1.22, 5.34, 0], [0, 0, 5.67]]}, {"site": "O1", "mean": -2.42, "tensor": [[-2.55, 0.55, -0.55], [0.4, -2.28, 0.77], [-0.76, 0.78, -2.44]]}, {"site": "O2", "mean": -2.57, "tensor": [[-1.81, 0.06, 0.1], [-0.17, -3.44, -1.31], [0.24, -1.25, -2.47]]}]}, "structure": {"cell": {"a": 5.818, "c": 15.287}, "sites": [["Ca", "3a", 0, 0, 0], ["Ca", "3a", 0, 0, 0.494], ["Bi", "3a", 0, 0, 0.2181], ["Bi", "3a", 0, 0, 0.7081], ["O", "9b", 0.0443, 0.7081, 0.7734], ["O", "9b", 0.0612, 0.3761, 0.2813]], "relaxed_in": "r²SCAN", "starting_structure": "a calculated one from the Alexandria database"}, "ground_state": {"method": "r²SCAN", "program": "dft", "energy_above_hull_meV_per_atom": 20, "magnetic_order": "none"}, "notes_on_the_results": {"notes": ["Where the gap without exact exchange is narrow or closed, as it is here, HSE06's electronic permittivity can be far off. In our test on PbS, as HSE06 relaxed it, it was 24% too low.", "The remaining notes are on the crystal's structure and ground state.", "The crystal lies 20 meV per atom above another structure of this formula, one from OQMD in space group R3 too but with its atoms arranged differently."]}, "run_times": {"this_property": ["HSE06 single point (10 atoms, 3×3×3 k-mesh): 5 s on 16 vCPUs (AMD EPYC).", "HSE06 DFPT permittivity and Born charges with their ground state (10 atoms, 3×3×3 k-mesh, further k-points of its own for the field's response): 52 s on 16 vCPUs (Intel Xeon).", "Together these used 15 vCPU-minutes."]}}